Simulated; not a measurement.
{"material": "amorphous Zr₂Al₂O₇", "defect": "Nb in place of Al", "method": "These results are calculated by density functional theory, in the hybrid HSE06 unless a key names another functional. The film is modelled by 6 periodic cells, with no surface, which were chosen from 8 for a low energy and a wide gap. First the learned potential PET-MAD-S 1.6 quenched them from the melt at about 60 K/ps, with springs to keep hot anions from pairing. r²SCAN then aged each by keeping whichever of over 100 local disturbances lowered it, and r²SCAN+rVV10 relaxed it to zero stress. Plain r²SCAN then relaxed its atoms once more. Each site is a random Al atom of a cell. The film only relaxes about the defect, and isn't melted or annealed with it, so an impurity that was there during growth may be bonded otherwise. Our plane-wave PAW DFT code relaxed each charge at fixed volume and spin, first in r²SCAN (500 eV) from distorted starts and from the neighbouring charges' structures, and then in HSE06 (450 eV) from the best of those, at Γ. Spin–orbit coupling and zero-point motion are left out. Charged cells have Kumagai and Oba's correction, and vertical levels that of Gake et al., both in our own code, with the film's dielectric constants from perturbation theory in r²SCAN, at Γ in one to three of its cells.", "known_error": "In our tests, mostly on vacancies, H and main-group guests in oxides and nitrides, a site's thermodynamic level in HSE06 moved by 0.05 eV in VASP at the same structures (root mean square), by 0.2 in a cell four times as large, and by 0.2 with 60% more starts, which moved a mean of six sites by 0.1. Most hardly moved, and a few by 1 eV or more. Those starts moved HSE06's vertical levels by 0.4 eV, and formation energies in both HSE06 and r²SCAN by 0.2, apart from two sites in Si₃N₄. Where we compared them, HSE06's gaps of such cells lay from about 1.5 eV under measured ones (SiO₂ and AlN) to about 1 over (Nb₂O₅), so whether a level near an edge is in a real film's gap isn't settled.", "check_against_measurements": "In HSE06, eleven vertical levels in amorphous oxides were 0.9 eV from measured absorption, photoemission and detrapping energies (root mean square), which misses our bar of 0.6, though an absorption also has the attraction that these leave out. The error in a change was 1.2 eV, against 2.1 for predicting none. HSE06's thermodynamic levels in two silicate glasses failed against redox potentials in melts: under 80% of pairs were in order, and changes were worse than predicting none. A melt compensates each charge and these cells don't, and the errors follow the defect's charge, by about 1 eV for each unit.", "definitions": "A level is the Fermi level at which two relaxed charges are equal in energy, whatever barrier lies between them. A vertical level keeps the atoms of its first charge, and has no attraction between electron and hole. Each method's edges are its own highest filled and lowest empty levels of the same cell with nothing added. They can be tail states, and they and the film's own traps can lie on the miscoordinated atoms that a fast quench leaves. U is the level at which a charge gains an electron less that at which it loses one. It is given only at sites where every carrier is on or beside the defect, and the spin on the Nb changes in both steps with no bond between anions made or broken, so its mean needn't be the difference of the mean levels. A carrier counts as spread if under about half of it lies in a sphere of 15 atoms' volume. So small a cell can't hold a shallow, hydrogen-like state. A state with no unpaired electron is spin-restricted. Each method has its own state of each charge, which is the lowest that it found, except that one with a spread carrier has to be 0.7 eV lower to count, and one with a carrier trapped elsewhere 0.5 eV. Charges that weren't tried can be lower, as the film itself can trap further carriers. A bond is any contact within 0.45 Å of the covalent radii's sum that no third atom bridges at over 80°. Formation energies have the Fermi level at the method's own valence edge, and exchange atoms with bcc Nb and fcc Al. They leave out what the glass itself gained, where undoing the defect shows a gain. If the Nb held all the change, its formal valence would be the charge plus 3. An atom's spin or share is that in its Voronoi cell.", "charges_tried": ["+2", "+1", "0", "−1"], "site": "5 of 6", "place_angstrom": [2.07, 6.8, 0.19], "bonds_of_the_Al_that_was_there_in_r2scan": "O at 1.78, O at 1.80, O at 1.85, O at 1.88, O at 1.98 Å", "the_host_cells_atoms_by_number_of_bonds_in_r2scan": {"Al": {"4": 6, "5": 8, "6": 6}, "O": {"2": 1, "3": 45, "4": 22, "5": 2}, "Zr": {"5": 1, "6": 5, "7": 12, "8": 2}}, "structure_before_relaxing_made_from_the_r2scan_host": {"lattice_angstrom": [[10.869, -0.009, 0.049], [-0.009, 10.993, -0.006], [0.049, -0.006, 10.431]], "positions_angstrom": {"Al1": [4.54, 2.2, 2.85], "Al2": [7.23, 6.58, 1.4], "Al3": [8.77, 4.85, 7.53], "Al4": [7.01, 7.08, 8.87], "Al5": [7.71, 7.57, 6.02], "Al6": [2.4, 2.73, 5.15], "Al7": [10.61, 6.17, 1.85], "Al8": [3.78, 3.19, 8.09], "Al9": [0.81, 1.35, 6.95], "Al10": [2.2, 9.69, 9.17], "Al11": [6.32, 4.21, 2.94], "Al12": [1.89, 7.08, 7.37], "Al13": [0.9, 4.27, 7.18], "Al14": [6.48, 4.08, 9.86], "Al15": [10.73, 0.27, 9.33], "Al16": [2.63, 1.6, 0.32], "Al17": [9.0, 5.16, 4.29], "Al18": [6.86, 0.26, 3.56], "Al19": [4.09, 6.06, 8.89], "O20": [10.3, 10.08, 3.22], "O21": [1.22, 5.75, 6.29], "O22": [7.69, 0.36, 1.95], "O23": [5.91, 7.18, 5.48], "O24": [10.47, 1.78, 8.33], "O25": [1.42, 1.98, 3.73], "O26": [4.53, 3.98, 2.56], "O27": [4.63, 10.39, 7.67], "O28": [9.18, 8.86, 5.87], "O29": [0.25, 7.78, 7.9], "O30": [10.21, 2.39, 2.43], "O31": [8.55, 1.32, 4.14], "O32": [1.42, 8.1, 5.55], "O33": [4.32, 8.1, 2.23], "O34": [5.29, 10.44, 3.0], "O35": [7.63, 3.9, 8.44], "O36": [5.32, 7.36, 8.68], "O37": [1.88, 6.07, 2.02], "O38": [0.51, 9.73, 10.02], "O39": [10.82, 4.63, 1.04], "O40": [3.54, 6.63, 4.18], "O41": [6.42, 0.64, 5.35], "O42": [9.19, 2.91, 10.43], "O43": [3.74, 6.48, 6.97], "O44": [0.26, 7.19, 0.34], "O45": [8.87, 6.48, 2.0], "O46": [2.47, 8.55, 0.35], "O47": [7.41, 9.53, 4.18], "O48": [6.85, 8.86, 7.02], "O49": [2.08, 10.28, 2.38], "O50": [0.95, 1.31, 10.34], "O51": [6.52, 2.17, 9.91], "O52": [3.2, 10.86, 10.04], "O53": [3.78, 2.18, 9.52], "O54": [10.35, 4.6, 8.26], "O55": [3.42, 3.81, 6.41], "O56": [3.84, 1.22, 1.6], "O57": [3.95, 1.98, 4.45], "O58": [6.32, 2.14, 3.16], "O59": [8.75, 4.31, 5.85], "O60": [2.49, 1.23, 6.31], "O61": [0.74, 2.95, 6.05], "O62": [5.01, 1.94, 7.36], "O63": [8.09, 3.92, 3.42], "O64": [10.67, 5.2, 3.64], "O65": [2.02, 3.2, 0.94], "O66": [2.32, 4.39, 4.16], "O67": [6.96, 5.92, 10.2], "O68": [0.12, 7.64, 2.97], "O69": [9.61, 9.98, 8.11], "O70": [7.2, 0.06, 8.56], "O71": [9.12, 0.4, 10.19], "O72": [4.91, 4.48, 8.81], "O73": [3.83, 6.16, 0.27], "O74": [8.26, 1.65, 6.8], "O75": [1.89, 3.52, 8.45], "O76": [9.44, 9.06, 1.13], "O77": [2.25, 6.23, 8.94], "O78": [1.17, 10.76, 7.96], "O79": [8.04, 6.51, 7.5], "O80": [5.61, 10.26, 0.19], "O81": [6.89, 3.91, 1.23], "O82": [6.0, 4.2, 4.88], "O83": [10.73, 0.31, 5.83], "O84": [6.07, 6.02, 2.65], "O85": [2.76, 8.61, 7.89], "O86": [4.41, 9.47, 5.24], "O87": [7.09, 8.33, 1.95], "O88": [8.47, 6.82, 4.56], "O89": [7.97, 8.31, 9.63], "Zr90": [5.14, 0.71, 9.17], "Zr91": [10.55, 0.92, 3.88], "Zr92": [4.37, 0.57, 5.95], "Zr93": [3.9, 10.02, 1.46], "Zr94": [7.96, 10.5, 6.7], "Zr95": [8.28, 1.89, 8.83], "Zr96": [4.37, 5.26, 5.45], "Zr97": [0.68, 9.19, 1.63], "Zr98": [0.15, 9.37, 6.51], "Zr99": [9.99, 8.29, 9.5], "Zr100": [1.05, 3.66, 2.59], "Zr101": [7.61, 10.09, 0.36], "Zr102": [0.35, 3.29, 9.92], "Zr103": [8.88, 8.44, 3.13], "Zr104": [4.71, 8.46, 6.99], "Zr105": [7.42, 2.65, 5.23], "Zr106": [8.27, 2.4, 1.75], "Zr107": [3.98, 5.94, 2.19], "Zr108": [5.53, 8.5, 3.76], "Zr109": [1.43, 6.46, 4.34], "Nb110": [2.07, 6.8, 0.19]}}, "gap_in_hse06_ev": 4.98, "gap_in_r2scan_ev": 3.8, "levels": [{"charges": "+2/+1", "above_valence_edge_in_hse06_ev": 3.13, "below_conduction_edge_in_hse06_ev": 1.84, "above_valence_edge_in_r2scan_ev": 2.44}, {"charges": "+1/0", "above_valence_edge_in_hse06_ev": 3.85, "below_conduction_edge_in_hse06_ev": 1.13, "above_valence_edge_in_r2scan_ev": 3.06}, {"charges": "0/−1", "above_valence_edge_in_hse06_ev": 4.27, "below_conduction_edge_in_hse06_ev": 0.71, "above_valence_edge_in_r2scan_ev": 3.36}], "vertical_levels": [{"from_charge": "+2", "to_charge": "+1", "above_valence_edge_in_hse06_ev": 4.27, "below_conduction_edge_in_hse06_ev": 0.71}, {"from_charge": "+1", "to_charge": "+2", "above_valence_edge_in_hse06_ev": 1.82, "below_conduction_edge_in_hse06_ev": 3.15}, {"from_charge": "+1", "to_charge": "0", "above_valence_edge_in_hse06_ev": 5.05, "below_conduction_edge_in_hse06_ev": -0.07, "notes_on_hse06": ["Here it lies within the conduction band."]}, {"from_charge": "0", "to_charge": "+1", "above_valence_edge_in_hse06_ev": 2.69, "below_conduction_edge_in_hse06_ev": 2.29}], "u_by_charge_in_hse06_ev": {"+1": 0.71, "0": 0.42}, "states_in_hse06": [{"charge": "+2", "unpaired_electrons": 0, "lowest_of_the_charges_tried_at_fermi_levels": "below 3.13 eV", "formation_energy_in_r2scan_ev": -2.16, "correction_included_in_hse06_ev": 0.75, "bonds_of_the_added_Nb": "O at 1.81, O at 1.90, O at 2.00, O at 2.03, O at 2.05, O at 2.21 Å", "unpaired_electrons_tried_in_either_method": [0], "starts": {"HSE06": 1, "r²SCAN": 8}, "largest_force_ev_per_angstrom": 0.017, "relaxed_positions_of_atoms_that_moved_over_0.15_angstrom": {"Al7": [10.4, 6.12, 1.87], "Al10": [2.7, 10.05, 8.51], "Al12": [1.83, 7.1, 7.21], "O20": [10.41, 10.04, 3.32], "O23": [6.0, 7.34, 5.39], "O26": [4.49, 4.08, 2.68], "O27": [4.34, 10.39, 7.73], "O37": [2.02, 5.74, 2.15], "O39": [11.09, 4.81, 0.84], "O43": [3.86, 6.38, 6.87], "O44": [-0.07, 7.1, 0.25], "O45": [8.75, 6.43, 2.11], "O46": [2.21, 7.96, 0.71], "O47": [7.47, 9.69, 4.18], "O49": [2.11, 10.27, 2.21], "O52": [3.22, 10.67, 10.08], "O53": [3.72, 2.02, 9.48], "O55": [3.32, 3.71, 6.48], "O70": [7.11, 0.16, 8.34], "O71": [9.08, 0.24, 10.07], "O73": [3.76, 5.95, 0.2], "O76": [9.41, 9.08, 1.29], "O77": [2.24, 6.14, 8.78], "O85": [2.81, 8.48, 7.77], "Zr93": [3.99, 10.12, 1.52], "Zr96": [4.2, 5.03, 5.33], "Zr99": [9.97, 8.35, 9.36], "Zr101": [7.68, 10.05, 0.52], "Zr102": [0.34, 3.12, 9.89], "Zr104": [4.78, 8.36, 6.89], "Zr107": [4.08, 6.12, 2.16], "Zr108": [5.66, 8.62, 3.78], "Nb110": [1.76, 6.29, 0.19]}}, {"charge": "+1", "unpaired_electrons": 1, "carriers": "on or beside the defect", "lowest_of_the_charges_tried_at_fermi_levels": "above 3.13 eV and below 3.85 eV", "formation_energy_in_r2scan_ev": 0.28, "correction_included_in_hse06_ev": 0.27, "bonds_of_the_added_Nb": "O at 1.81, O at 1.98, O at 2.03, O at 2.08, O at 2.09, O at 2.65 Å", "atoms_with_most_spin": [{"atom": "Nb110", "spin": 0.68}], "unpaired_electrons_tried_in_either_method": [1], "starts": {"HSE06": 1, "r²SCAN": 9}, "largest_force_ev_per_angstrom": 0.018, "relaxed_positions_of_atoms_that_moved_over_0.15_angstrom": {"Al10": [2.7, 10.06, 8.51], "Al19": [4.17, 6.0, 8.76], "O23": [6.01, 7.35, 5.38], "O27": [4.33, 10.39, 7.74], "O37": [1.95, 5.79, 2.19], "O39": [10.97, 4.72, 0.92], "O43": [3.91, 6.38, 6.85], "O44": [-0.02, 7.17, 0.33], "O45": [8.79, 6.44, 2.12], "O46": [2.34, 8.23, 0.66], "O47": [7.46, 9.69, 4.17], "O52": [3.2, 10.71, 10.07], "O55": [3.3, 3.72, 6.49], "O70": [7.1, 0.16, 8.34], "O71": [9.06, 0.24, 10.07], "O73": [3.92, 6.02, 0.18], "O76": [9.39, 9.1, 1.31], "O77": [2.32, 6.12, 8.75], "O85": [2.82, 8.49, 7.77], "Zr96": [4.19, 5.03, 5.34], "Zr101": [7.66, 10.04, 0.52], "Zr104": [4.79, 8.36, 6.88], "Zr107": [4.05, 6.07, 2.17], "Zr108": [5.64, 8.62, 3.76], "Nb110": [1.95, 6.52, 0.23]}}, {"charge": "0", "unpaired_electrons": 0, "carriers": "on or beside the defect", "lowest_of_the_charges_tried_at_fermi_levels": "above 3.85 eV and below 4.27 eV", "formation_energy_in_r2scan_ev": 3.34, "bonds_of_the_added_Nb": "O at 1.82, O at 2.02, O at 2.04, O at 2.11, O at 2.13 Å", "other_minima": [{"uncorrected_energy_over_this_in_hse06_ev": 0.17, "unpaired_electrons": 2}], "unpaired_electrons_tried_in_either_method": [0, 2], "starts": {"HSE06": 2, "r²SCAN": 14}, "largest_force_ev_per_angstrom": 0.027, "relaxed_positions_of_atoms_that_moved_over_0.15_angstrom": {"Al10": [2.71, 10.06, 8.52], "Al19": [4.23, 6.0, 8.76], "O23": [6.0, 7.34, 5.38], "O27": [4.34, 10.4, 7.73], "O37": [1.83, 5.81, 2.18], "O43": [3.92, 6.39, 6.85], "O44": [0.09, 7.18, 0.36], "O46": [2.46, 8.44, 0.66], "O47": [7.48, 9.68, 4.16], "O55": [3.3, 3.72, 6.47], "O70": [7.1, 0.15, 8.35], "O71": [9.06, 0.24, 10.08], "O73": [4.09, 6.05, 0.14], "O77": [2.4, 6.11, 8.79], "O85": [2.83, 8.49, 7.8], "Zr96": [4.19, 5.05, 5.32], "Zr101": [7.65, 10.03, 0.5], "Zr104": [4.8, 8.36, 6.88], "Zr108": [5.64, 8.59, 3.74], "Nb110": [2.16, 6.68, 0.29]}}, {"charge": "−1", "unpaired_electrons": 1, "carriers": "on or beside the defect", "lowest_of_the_charges_tried_at_fermi_levels": "above 4.27 eV", "formation_energy_in_r2scan_ev": 6.7, "correction_included_in_hse06_ev": -0.08, "bonds_of_the_added_Nb": "O at 1.88, O at 2.03, O at 2.04, O at 2.11, O at 2.13 Å", "atoms_with_most_spin": [{"atom": "Zr97", "spin": 0.42, "from_the_added_atom_angstrom": 3.1, "bonds": "O at 1.92, O at 2.16, O at 2.18, O at 2.23, O at 2.24, O at 2.39, O at 2.46 Å"}, {"atom": "Nb110", "spin": 0.18}], "other_minima": [{"uncorrected_energy_over_this_in_hse06_ev": 0.23, "unpaired_electrons": 3, "carriers": "some trapped elsewhere in the film"}], "unpaired_electrons_tried_in_either_method": [1, 3], "starts": {"HSE06": 3, "r²SCAN": 16}, "largest_force_ev_per_angstrom": 0.018, "relaxed_positions_of_atoms_that_moved_over_0.15_angstrom": {"Al19": [4.19, 6.01, 8.79], "O23": [5.98, 7.33, 5.39], "O37": [1.79, 5.79, 2.18], "O43": [3.83, 6.45, 6.86], "O44": [0.1, 7.15, 0.35], "O46": [2.57, 8.61, 0.19], "O55": [3.3, 3.75, 6.48], "O73": [4.05, 5.99, 0.18], "O77": [2.38, 6.17, 8.83], "Zr96": [4.18, 5.1, 5.35], "Zr107": [3.93, 6.08, 2.19], "Nb110": [2.18, 6.78, 0.34]}}]}